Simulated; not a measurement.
{"formula": "CrRu2", "space_group": "C2/m", "property": "magnetic ground state among collinear orders", "method": {"name": "r²SCAN", "program": "dft", "known_error": "On metals of V to Ni other than oxides and halides in our tests, it told rightly whether a magnet has a net moment or is an antiferromagnet in 82 of 96, made strong magnets' net moments 14% too large on average, and gave moments to 13 of 22 that have no magnetic order. Its competing phases and elements may have used any of our builds. Put on one zero, their energies agreed within 0.13 meV per atom in nine of ten, but about one magnetic run in fifty ended in another state."}, "notes": ["The moments are spins alone, and a site's is that within a sphere whose radius is about 0.4 of its atom's shortest bond.", "A label such as Ru1 counts that element's sites, in the structure's order.", "r²SCAN puts the magnetic metals Cr, Fe and Co too low in energy beside many of their compounds, so one that has been made can seem unstable, most of all where that element is among its competing phases.", "Plain r²SCAN's moments in the antiferromagnetic metals that we tested were about right where the measured ones are large, but 1 to 2 μB too high where those are about 2 μB or less. Plain r²SCAN also gives moments, small or large, to many metals that have no magnetic order."], "caution": "Some of these results are doubtful; see the notes after them.", "values": {"magnetic_order": "antiferromagnetic", "kind_of_order_is_decided_in_this_method": true, "net_moment_μB_per_formula_unit": 0.0, "site_moments_μB": {"Cr": [2.42, -2.42], "Ru1": [0.09, -0.09], "Ru2": [0.15, -0.15]}, "list_of_orders": [{"order": "the ground state's order (spins opposed in all of the Cr–Cr pairs at 2.72 Å, all at 2.77 Å and all at 3.64 Å)", "energy_meV_per_magnetic_atom": -19.7}, {"order": "spins opposed in all of the Cr–Cr pairs at 2.72 Å, all at 2.77 Å and none at 3.64 Å", "energy_meV_per_magnetic_atom": -17.4}, {"order": "parallel spins", "energy_meV_per_magnetic_atom": 0}, {"order": "spins opposed in all of the Cr–Cr pairs at 2.72 Å, none at 2.77 Å and none at 3.64 Å", "energy_meV_per_magnetic_atom": 1.2}]}, "structure": {"cell": {"a": 9.691, "b": 2.69, "c": 6.338, "beta": 103.94}, "sites": [["Cr", "4i", 0.0299, 0, 0.3065], ["Ru", "4i", 0.3023, 0, 0.36], ["Ru", "4i", 0.3605, 0, 0.972]], "relaxed_in": "r²SCAN", "starting_structure": "a calculated one from the Alexandria database"}, "ground_state": {"method": "r²SCAN", "program": "dft", "energy_above_hull_meV_per_atom": 77}, "notes_on_the_results": {"notes": ["By their coarse meshes of k-points, the list's energies can be several meV off.", "Spins are opposed in all of the Cr–Cr pairs at 2.65 Å and in all at 2.69 Å.", "This is the lowest state found from 14 collinear starts. The list's distances and energies, per Cr, are from rougher runs with fewer k-points, on the structure relaxed from parallel spins. With the two compared states relaxed and with the full k-points, this state lies 71 meV per Cr below parallel spins. The list leaves out further states, from +9.1 up.", "In its magnetic order, a distortion shifts atoms by up to 0.03 Å, which is averaged out in the structure that is given."]}}